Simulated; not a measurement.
{"formula": "CsPtIO6", "space_group": "P312", "property": "band gap", "method": {"name": "HSE06, without phonons or spin–orbit coupling, but for the values that name the coupling", "program": "dft", "known_error": "We have no test on such crystals, and in our tests on nine compounds of Pd, Pt or Ir without moments, none an oxide, fluoride or chloride, HSE06 missed the measured gap by 0.3 eV on average, either way."}, "notes": ["If this gap lies between the filled and the empty d levels of Pt, excitations within that shell can absorb light far below it.", "HSE06's band edges were sought on its k-mesh, at points where the ground state's bands lie at or near their edges, and where its own levels pointed to a narrower gap. So a place that symmetry doesn't fix is usually taken from those bands, and is only rough.", "The change that spin–orbit coupling makes to the gap is from HSE06 made self-consistent with it.", "Coordinates of k are in the reciprocal axes of the conventional cell."], "values": {"band_gap_eV": 3.81, "gap_type": "indirect, but nearly direct", "valence_top_at": "near k = (0.51, −0.26, 0.07)", "conduction_bottom_at": "near k = (0.33, 0.33, 0.11)", "least_direct_gap_eV": 3.82, "least_direct_gap_at": "near k = (0.33, 0.33, 0.11)", "band_gap_with_spin_orbit_eV": 3.59, "gap_type_with_spin_orbit": "direct, or nearly so", "least_direct_gap_with_spin_orbit_eV": 3.59}, "structure": {"cell": {"a": 5.193, "c": 6.858}, "sites": [["Cs", "1a", 0, 0, 0], ["Pt", "1d", "1/3", "2/3", 0.5], ["I", "1f", "2/3", "1/3", 0.5], ["O", "6l", 0.3764, 0.0146, 0.656]], "relaxed_in": "r²SCAN", "starting_structure": "a calculated one from the Open Quantum Materials Database"}, "ground_state": {"method": "r²SCAN", "program": "dft", "energy_above_hull_meV_per_atom": 3, "band_gap_eV": 2.52, "band_gap_with_spin_orbit_eV": 2.34, "magnetic_order": "none"}, "notes_on_the_results": {"notes": ["At their nearest, the two edges' k-points lie 0.25 Å⁻¹ apart."]}, "run_times": {"this_property": ["HSE06 single point with band energies, 2 runs (9 atoms): 20 s (24 k-points, bands at 3 k-points) and 57 s (81 k-points, bands at 5 k-points) on 16 vCPUs (Intel Xeon).", "HSE06+SOC single point with band energies (9 atoms, 24 k-points, bands at 3 k-points): 2.7 min on 16 vCPUs (Intel Xeon).", "Together these used 64 vCPU-minutes."]}}